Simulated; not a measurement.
{"material": "amorphous SiO₂/largely crystalline HfO₂ with an oxide layer of 75% Ra and 25% Y", "family": "dipole layers between amorphous silica and largely crystalline hafnia", "design": {"dopant": "Ra", "codopant": "Y", "share": 25}, "added_cations_1e14_per_cm2": {"Ra": 5.44, "Y": 1.81}, "method": "Learned potentials made this structure. NEP89 quenched the two films, and PET-MAD relaxed them, and then, with every mass set to 25 u, melted the middle of the stack at 5000 K, held it at 3200 K for 4.5 ps, cooled it to 1400 K in 9 ps and then to 100 K, and relaxed it. r²SCAN at 500 eV (PAW, Γ point, dipole correction) then relaxed it for up to 12 steps, towards 0.12 eV/Å. Atoms tagged 0 stayed where the potentials put them, and those tagged 2 moved as one body. The undoped stacks' and crystalline oxides' values were calculated beforehand in the DFT code, with the same PAW files. A threshold shift is the vacuum step of a blank, which is the same stack with a layer of HfO₂, less this stack's.", "check_against_measurements": "This method missed its check: for six elements, differences between mean shifts were 0.32 V off, where 0.25 was allowed and predicting no change gives 0.44. That supports a large change's direction, and not its size. The other quantities are unchecked. No measured shift was compared for Ra. Measured with Y alone, in other stacks: −0.14 V for 0.1 nm of its oxide, and −0.22 V for 0.7 nm (Zheng et al., IEEE Transactions on Electron Devices, 2022).", "limits": "There is no silicon channel, gate metal or fixed charge, and the layer was put at the interface by hand. The potentials have no explicit long-range electrostatics. PET-MAD's energies favour large dipoles more than r²SCAN's do, so it probably exaggerates differences between layers. The slab's free faces can set its gap. The melt's height is fixed by an assumed volume for each oxide, which the added thickness mostly repeats.", "note": "This is one small glass. Its step scatters from glass to glass by 0.6 to 1.2 V, depending on the layer, so only the mean of many is a prediction. A state's shares are as the DFT code divides it among the atoms, and another division would give other shares.", "zero_of_the_shifts": "The blank only adds HfO₂ to HfO₂, which should shift nothing, yet its vacuum step lies 0.26 ± 0.05 V from that of the stack with no layer, for an unknown cause. So the zero of these shifts is unsure by about that much, and those from the blank were mostly more negative than the measured ones.", "threshold_shift_of_all_cells_V": {"mean": -0.952, "standard_error": 0.089, "cells": 128, "mean_from_the_stack_with_no_layer": -0.687}, "r2SCAN": {"vacuum_step_hafnia_less_silica_eV": 1.156, "slab_gap_eV": 2.885, "highest_filled_state_shares": {"Si": 0.0, "O": 0.93, "Hf": 0.06, "Ra": 0.0, "Y": 0.0}, "lowest_empty_state_shares": {"Si": 0.3, "O": 0.68, "Hf": 0.0, "Ra": 0.01, "Y": 0.01}, "threshold_shift_V": -2.007, "largest_force_left_eV_per_angstrom": 0.117, "dopants": {"Ra": {"effective_coordination_number": 5.86, "oxygen_bond_angstrom": 2.804, "share_of_its_oxygens_on_Si": 0.32, "share_of_its_oxygens_on_Hf": 0.75}, "Y": {"effective_coordination_number": 4.74, "oxygen_bond_angstrom": 2.226, "share_of_its_oxygens_on_Si": 0.9, "share_of_its_oxygens_on_Hf": 0.1}}, "Si_O_Si_bridges": 41, "oxygens_on_one_Si": 14, "O_O_bonds": 0}, "structure_from_the_learned_potentials": {"cell_angstrom": [10.5, 10.5, 30.0], "elements": "Si O Si O O O O O O Si O O O O Si Si O Si O Si O O O O Si O Si Si O O Si O O Si Si Si O O O Si O Si O O O Si Si Si Si O O O O O O O O O O O Si Si O O Si O O Si O O O O O O O Hf Hf O O Hf O O O Hf O O Hf O Hf O O Hf O Hf O O Hf Hf O O Hf O O Hf O O O O Hf Hf Hf O O O O O Hf O Hf O O O O O O O O Hf Hf O O O Hf Hf Hf O O O O O O Hf Hf O Ra O O Ra Ra O O O O Ra Y O Y Ra Ra O O", "tags": "00010100001101010001111001111001111101100101001000011001000111011110001111212111112121212121211111221211212122221112212222211211122122121222122211111111111111111", "positions_angstrom": [[9.522, 5.212, 6.469], [1.116, 10.161, 7.679], [8.882, 2.516, 6.462], [2.118, 9.398, 14.579], [2.77, 6.05, 5.636], [8.531, 2.768, 12.667], [8.828, 3.955, 5.685], [6.67, 3.954, 9.035], [2.35, 8.626, 5.754], [1.227, 9.735, 6.09], [3.843, 7.79, 13.483], [0.899, 6.948, 12.558], [7.623, 1.512, 6.195], [4.053, 8.275, 10.127], [9.323, 7.994, 6.409], [3.454, 4.438, 9.197], [2.025, 3.406, 5.374], [4.542, 7.228, 8.92], [2.175, 1.933, 7.425], [2.658, 9.216, 10.261], [8.571, 1.142, 10.574], [0.211, 1.246, 9.244], [2.898, 2.227, 11.718], [5.944, 7.46, 8.101], [6.15, 8.318, 6.721], [2.514, 9.317, 11.878], [9.845, 6.653, 12.073], [10.344, 8.025, 9.468], [2.738, 0.185, 9.582], [8.635, 5.38, 7.836], [1.447, 2.0, 5.967], [8.913, 7.731, 12.827], [6.432, 2.371, 10.938], [9.036, 7.359, 17.067], [9.805, 3.73, 13.045], [2.154, 3.62, 11.797], [1.71, 0.561, 5.247], [4.262, 3.091, 9.487], [7.916, 6.25, 16.65], [3.375, 7.465, 6.205], [9.518, 6.581, 5.626], [8.057, 2.547, 11.146], [7.717, 8.217, 6.301], [4.338, 5.775, 9.574], [3.365, 7.484, 7.83], [2.111, 4.739, 6.35], [3.215, 9.246, 13.394], [8.258, 4.146, 8.812], [6.875, 0.624, 7.361], [3.033, 4.495, 7.646], [9.944, 7.774, 7.915], [4.277, 1.95, 15.466], [0.6, 3.455, 12.102], [5.924, 9.937, 6.813], [8.842, 2.826, 8.06], [9.695, 9.413, 9.945], [4.935, 7.755, 5.75], [0.576, 4.932, 6.849], [10.242, 9.147, 5.72], [1.48, 8.196, 9.772], [9.276, 0.363, 9.368], [5.814, 2.673, 9.466], [5.98, 1.523, 8.353], [9.355, 5.239, 12.716], [4.696, 4.782, 13.455], [8.721, 3.846, 10.349], [9.84, 6.798, 10.424], [1.67, 0.915, 8.577], [10.326, 1.927, 6.09], [8.086, 10.448, 8.206], [2.315, 4.534, 10.4], [4.294, 10.442, 13.548], [6.352, 0.465, 17.002], [8.318, 8.722, 20.526], [1.412, 4.75, 24.749], [3.086, 0.474, 16.001], [8.417, 6.195, 23.219], [5.056, 5.798, 12.28], [9.858, 6.756, 18.374], [10.037, 9.66, 20.822], [5.281, 0.788, 21.117], [1.018, 0.756, 20.948], [6.66, 2.359, 22.743], [1.53, 0.515, 18.882], [1.405, 2.306, 24.686], [10.439, 4.462, 19.919], [3.161, 3.602, 24.325], [10.098, 10.317, 18.885], [6.662, 3.609, 24.329], [9.843, 0.024, 14.014], [4.915, 10.0, 24.745], [4.873, 10.139, 18.373], [10.159, 7.602, 22.728], [3.118, 7.55, 20.45], [5.691, 3.342, 19.306], [1.659, 6.109, 21.167], [3.825, 1.878, 13.473], [8.236, 0.292, 17.786], [6.665, 10.329, 22.932], [8.418, 10.007, 24.743], [6.814, 2.159, 20.397], [3.165, 5.073, 22.933], [3.043, 6.348, 18.915], [6.569, 9.486, 20.966], [10.162, 10.328, 22.922], [9.042, 1.524, 16.399], [3.16, 2.352, 22.738], [8.552, 6.207, 21.16], [4.915, 0.943, 23.223], [10.165, 8.856, 24.311], [1.413, 0.94, 23.211], [10.154, 2.356, 22.732], [5.255, 3.269, 13.348], [4.196, 9.362, 16.611], [3.466, 1.076, 17.976], [8.413, 2.314, 24.695], [4.915, 6.191, 23.222], [10.156, 3.336, 14.567], [3.166, 8.854, 24.316], [6.675, 7.607, 22.737], [3.168, 7.6, 22.733], [3.167, 10.325, 22.925], [4.909, 4.752, 24.753], [8.151, 3.52, 20.969], [4.624, 6.255, 21.111], [1.414, 7.559, 24.681], [2.917, 9.363, 19.126], [0.076, 1.349, 15.112], [10.3, 6.43, 20.369], [8.425, 7.563, 24.694], [6.664, 5.08, 22.94], [0.872, 8.298, 20.336], [8.413, 0.947, 23.217], [1.414, 6.186, 23.215], [9.825, 2.615, 20.499], [4.908, 2.309, 24.699], [8.528, 0.827, 21.171], [4.92, 7.56, 24.692], [8.414, 4.757, 24.75], [10.164, 5.074, 22.929], [8.477, 2.147, 18.897], [6.67, 8.857, 24.321], [10.16, 3.603, 24.321], [1.416, 10.0, 24.736], [3.141, 3.877, 20.289], [5.219, 8.576, 19.828], [4.93, 5.354, 14.929], [10.115, 4.026, 17.331], [6.672, 5.872, 19.566], [8.3, 8.798, 17.254], [0.97, 2.411, 18.938], [10.196, 7.514, 15.9], [2.95, 4.535, 12.967], [6.492, 7.571, 14.662], [0.026, 8.559, 14.042], [2.041, 1.607, 14.421], [3.078, 6.62, 11.831], [6.264, 3.063, 16.33], [2.302, 7.509, 16.919], [6.773, 0.16, 19.326], [1.192, 0.486, 16.721]]}, "structure_after_r2SCAN": {"cell_angstrom": [10.5, 10.5, 30.0], "elements": "Si O Si O O O O O O Si O O O O Si Si O Si O Si O O O O Si O Si Si O O Si O O Si Si Si O O O Si O Si O O O Si Si Si Si O O O O O O O O O O O Si Si O O Si O O Si O O O O O O O Hf Hf O O Hf O O O Hf O O Hf O Hf O O Hf O Hf O O Hf Hf O O Hf O O Hf O O O O Hf Hf Hf O O O O O Hf O Hf O O O O O O O O Hf Hf O O O Hf Hf Hf O O O O O O Hf Hf O Ra O O Ra Ra O O O O Ra Y O Y Ra Ra O O", "tags": "00010100001101010001111001111001111101100101001000011001000111011110001111212111112121212121211111221211212122221112212222211211122122121222122211111111111111111", "positions_angstrom": [[9.522, 5.212, 6.469], [1.116, 10.161, 7.679], [8.882, 2.516, 6.462], [2.08, 9.544, 14.575], [2.77, 6.05, 5.636], [8.567, 2.87, 12.668], [8.828, 3.955, 5.685], [6.67, 3.954, 9.035], [2.35, 8.626, 5.754], [1.227, 9.735, 6.09], [3.864, 7.92, 13.536], [0.838, 7.019, 12.623], [7.623, 1.512, 6.195], [4.045, 8.283, 10.103], [9.323, 7.994, 6.409], [3.467, 4.448, 9.206], [2.025, 3.406, 5.374], [4.542, 7.228, 8.92], [2.175, 1.933, 7.425], [2.649, 9.218, 10.268], [8.636, 1.165, 10.609], [0.205, 1.264, 9.205], [2.671, 2.278, 11.726], [5.944, 7.46, 8.101], [6.15, 8.318, 6.721], [2.474, 9.281, 11.873], [9.793, 6.792, 12.126], [10.34, 8.034, 9.481], [2.735, 0.184, 9.572], [8.635, 5.38, 7.836], [1.447, 2.0, 5.967], [8.905, 7.969, 12.766], [6.496, 2.334, 10.904], [8.791, 7.854, 17.18], [9.752, 3.937, 13.083], [2.081, 3.739, 11.787], [1.71, 0.561, 5.247], [4.272, 3.09, 9.496], [7.632, 6.755, 16.863], [3.375, 7.465, 6.205], [9.518, 6.581, 5.626], [8.101, 2.579, 11.167], [7.717, 8.217, 6.301], [4.406, 5.75, 9.49], [3.365, 7.484, 7.83], [2.111, 4.739, 6.35], [3.19, 9.362, 13.434], [8.258, 4.146, 8.812], [6.875, 0.624, 7.361], [3.033, 4.495, 7.646], [9.944, 7.774, 7.915], [4.401, 2.158, 15.316], [0.518, 3.792, 12.074], [5.924, 9.937, 6.813], [8.842, 2.826, 8.06], [9.703, 9.434, 9.93], [4.935, 7.755, 5.75], [0.576, 4.932, 6.849], [10.242, 9.147, 5.72], [1.475, 8.209, 9.74], [9.278, 0.382, 9.382], [5.824, 2.673, 9.481], [5.98, 1.523, 8.353], [9.169, 5.42, 12.766], [4.74, 4.795, 13.263], [8.744, 3.865, 10.329], [9.819, 6.847, 10.453], [1.67, 0.915, 8.577], [10.326, 1.927, 6.09], [8.086, 10.448, 8.206], [2.306, 4.587, 10.348], [4.269, 10.547, 13.344], [6.234, 1.043, 17.25], [8.249, 9.409, 20.722], [1.352, 5.477, 24.93], [3.116, 0.947, 16.203], [8.357, 6.922, 23.4], [5.028, 5.933, 12.172], [9.688, 7.267, 18.459], [9.967, 10.306, 21.009], [5.22, 1.442, 21.306], [0.914, 1.483, 21.084], [6.6, 3.086, 22.924], [1.434, 1.21, 19.032], [1.345, 3.033, 24.867], [10.452, 5.063, 20.078], [3.1, 4.329, 24.506], [10.0, 11.02, 19.083], [6.602, 4.336, 24.51], [9.847, 0.302, 14.169], [4.855, 10.727, 24.926], [4.795, 10.749, 18.63], [10.098, 8.329, 22.909], [3.116, 8.228, 20.638], [5.561, 3.948, 19.5], [1.582, 6.842, 21.346], [3.779, 1.961, 13.44], [8.131, 0.853, 17.951], [6.605, 11.056, 23.113], [8.358, 10.734, 24.924], [6.73, 2.798, 20.55], [3.105, 5.8, 23.114], [3.039, 7.121, 19.067], [6.505, 10.126, 21.2], [10.101, 11.055, 23.103], [9.019, 1.95, 16.513], [3.1, 3.079, 22.919], [8.52, 6.891, 21.332], [4.855, 1.67, 23.404], [10.105, 9.582, 24.492], [1.352, 1.667, 23.392], [10.093, 3.083, 22.913], [5.168, 3.295, 12.927], [4.061, 9.872, 16.929], [3.434, 1.755, 18.03], [8.353, 3.041, 24.876], [4.855, 6.918, 23.403], [10.169, 3.607, 14.591], [3.106, 9.581, 24.497], [6.615, 8.334, 22.918], [3.108, 8.327, 22.914], [3.107, 11.052, 23.106], [4.849, 5.479, 24.934], [8.087, 4.171, 21.068], [4.556, 6.939, 21.326], [1.354, 8.286, 24.862], [2.87, 10.161, 19.462], [0.05, 1.644, 15.277], [10.225, 7.013, 20.477], [8.364, 8.29, 24.875], [6.604, 5.806, 23.121], [0.702, 8.922, 20.321], [8.352, 1.674, 23.398], [1.354, 6.913, 23.396], [9.742, 3.251, 20.605], [4.848, 3.036, 24.88], [8.48, 1.514, 21.353], [4.86, 8.286, 24.873], [8.354, 5.484, 24.931], [10.103, 5.8, 23.11], [8.343, 2.775, 18.992], [6.61, 9.584, 24.502], [10.1, 4.33, 24.502], [1.356, 10.727, 24.917], [2.975, 4.611, 20.498], [5.156, 9.212, 20.063], [5.088, 5.27, 14.738], [9.814, 4.565, 17.384], [6.552, 6.525, 19.773], [8.257, 9.362, 17.436], [0.888, 3.056, 18.905], [9.853, 7.89, 15.902], [2.938, 4.646, 12.916], [6.504, 7.526, 14.408], [-0.035, 8.824, 14.072], [2.026, 1.834, 14.522], [3.014, 6.755, 11.973], [5.916, 3.613, 16.78], [1.686, 8.434, 17.435], [6.714, 0.778, 19.551], [1.166, 0.796, 16.868]]}, "run_times": ["melt and quench of 2 cells with the learned potential PET-MAD, 64 runs (161 atoms): 4,298 to 8,013 s each on 4 vCPUs (AMD EPYC).", "r²SCAN relaxation, 128 runs (161 atoms): 317 to 2,439 s each on 16 vCPUs (AMD EPYC, Intel Xeon).", "HSE06 single point, 4 runs (161 atoms): 705 to 939 s each on 16 vCPUs (AMD EPYC, Intel Xeon)."]}